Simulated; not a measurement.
{"formula": "Sr2BiInSe5", "space_group": "Cmc2_1", "property": "spontaneous polarisation and its reversal", "method": {"name": "r²SCAN+rVV10, by the Berry phase along a path from a relaxed non-polar structure, at 0 K", "program": "The DFT code, with our own scripts for that structure, the path, the branch and the barrier", "known_error": "In our tests on 22 ferroelectric phases, the polarisation at 0 K was typically 28% from the one measured at finite temperature and usually too high, by half or more in all five with barriers under 5 meV per atom. At worst it was 6.6 times the measured one in SrBi₂Ta₂O₉ and 3.5 times in Sn₂P₂S₆, or 1.9 and 2.3 times other published values, which we took up only after seeing those misses. No measurement tests the barrier or the field."}, "notes": ["The polarisation is the change from the reference, a non-polar structure halfway to the reversed crystal, on the one branch that the Berry phase follows over 6 points of a path from there to the crystal, which are interpolated and not relaxed. It is the charge that this route carries, and one that moves other atoms, or turns whole molecules, can give another size or the opposite sign.", "The reference was relaxed with its symmetry held, and is given with its own axes, origin and order of sites.", "The reference is the top of the path. Another route could be easier.", "The ideal field comes from the path's steepest slope of the energy against the polarisation, with the whole crystal turning over at once. Real crystals switch at far lower fields, by moving the walls between domains, if they don't break down first.", "The search went on to far references, which take a large shear, or a shift of over 1.2 Å for some atom or 0.56 Å as a root mean square.", "Of two far references that were found, DFT was given only the one that a learned potential, PET-OMat, chose after relaxing each itself. No value here is the potential's.", "References were sought only in the crystal's primitive cell. An antipolar order that needs a larger cell wasn't tried, and could lie far lower, even below the crystal.", "Where a cation has a lone pair, as Pb, Bi and Sn can, r²SCAN can greatly overstate the polar distortion, as it did in PbTiO₃ and Sn₂P₂S₆.", "Spin–orbit coupling, which the path leaves out, may narrow the gap along it, and if it closes the gap the polarisation doesn't hold.", "The remaining notes are on the crystal's structure and ground state.", "With spin–orbit coupling a gap in r²SCAN+rVV10 is usually too narrow, so it needn't be nearer the real one than the gap without."], "caution": "The crystal's structure or ground state is in some doubt; see the notes after the results.", "structure": {"cell": {"a": 4.209, "b": 18.587, "c": 12.927}, "sites": [["Sr", "4a", 0, 0.1114, 0], ["Sr", "4a", 0, 0.1281, 0.3684], ["Bi", "4a", 0, 0.216, 0.6588], ["In", "4a", 0, 0.4441, 0.2399], ["Se", "4a", 0, 0.045, 0.6226], ["Se", "4a", 0, 0.282, 0.0065], ["Se", "4a", 0, 0.3128, 0.3222], ["Se", "4a", 0, 0.3627, 0.6812], ["Se", "4a", 0, 0.494, 0.9143]], "relaxed_in": "r²SCAN+rVV10", "starting_structure": "a calculated one from the Alexandria database"}, "values": {"spontaneous_polarisation_μC_per_cm2": 27.3, "switching_barrier_upper_bound_meV_per_atom": 119, "polar_well_depth_upper_bound_meV_per_atom": 119, "ideal_switching_field_upper_bound_MV_per_cm": 63.8, "its_components_along_the_axes_μC_per_cm2": {"c": 27.3}, "quanta_between_branches_μC_per_cm2": {"c": 41.0}, "shifts_along_the_polarisation_Å": {"Sr1": 0.4, "Sr2": 0.25, "Bi": -0.01, "In": 1.04, "Se1": -0.48, "Se2": 0.05, "Se3": 0.08, "Se4": 0.28, "Se5": 0.06}, "reference_band_gap_eV": 0.19, "reference_energy_above_the_crystal_meV_per_atom": 119, "reference_structure": {"space_group": "Cmcm", "cell": {"a": 4.407, "b": 19.204, "c": 12.076}, "sites": [["Sr", "8f", 0, 0.3992, 0.06], ["Bi", "4c", 0, 0.7285, 0.25], ["In", "4c", 0, 0.0872, 0.25], ["Se", "4a", 0, 0, 0], ["Se", "4c", 0, 0.5205, 0.25], ["Se", "4c", 0, 0.865, 0.25], ["Se", "8f", 0, 0.1915, 0.0934]]}}, "ground_state": {"method": "r²SCAN+rVV10", "program": "dft", "energy_above_hull_meV_per_atom": 0, "magnetic_order": "none"}, "notes_on_the_results": {"notes": ["The shifts of the crystal's sites run from the reference to the crystal, and are measured from the mean of the Se atoms. The largest shift in any direction is 1.19 Å, of In.", "The path has a gap at every point that was calculated.", "A far one, in space group C2/c, lies 193 meV per atom above the crystal. It gives no polarisation, since it has no gap, or one under 0.15 eV, in r²SCAN+rVV10 (whose gaps are usually too narrow).", "The remaining notes are on the crystal's structure and ground state.", "Spin–orbit coupling narrows the gap in r²SCAN+rVV10 little, if at all. In our tests on such compounds of Pb, Bi or Po, that gap was typically 20 to 30% narrower than HSE06's, which may itself be too wide."]}, "run_times": {"this_property": ["r²SCAN+rVV10 relaxation, 4 runs (18 atoms): from 22 s (20 k-points, 11 steps) to 34 s (81 k-points, 6 steps) on 16 vCPUs (AMD EPYC), summing to 1.9 min.", "r²SCAN+rVV10 single point, 2 runs (18 atoms): 16 s (80 k-points) and 29 s (192 k-points) on 16 vCPUs (AMD EPYC).", "r²SCAN+rVV10 single point with band energies, 2 runs (18 atoms, 80 k-points): 15 s (bands at 4 k-points) and 29 s (bands at 69 k-points) on 16 vCPUs (AMD EPYC).", "r²SCAN+rVV10 single point with Berry-phase polarisation, 6 runs (18 atoms, 72 k-points): 17 to 21 s each on 16 vCPUs (AMD EPYC), summing to 1.9 min.", "The learned potential PET-OMat, screening of polarisation-switching paths (18 atoms, 2 paths): 19 s on 4 vCPUs (Intel Xeon).", "Together these used 86 vCPU-minutes."]}}